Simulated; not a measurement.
{"material": "amorphous Al₀.₉Mg₀.₁O₁.₄₅ on monolayer MoSe₂", "family": "amorphous insulators on monolayer channels", "design": {"channel": "MoSe2", "host": "Al", "guest": "Mg", "share": 0.1, "nitrogen": 0}, "what": "one cell of amorphous Al₀.₉Mg₀.₁O₁.₄₅", "formula": "Al46Mg5O74", "method": "Quenched from the melt with the learned potential PET-MAD, which also gave the vibrations, and relaxed with its cell in r²SCAN (our DFT code). The gap with vibrations is from one snapshot, so its difference from the gap at rest is noisy. A gap is at Γ. It passes over one filled level for every 20 anions, and up to as many empty ones that are spread over fewer than ten atoms. Our DFT code is version 0.2.0, and VASP is version 6.6.1, in our patched build r10. PET-MAD gives forces in two ways, as the gradient of its energy and by a quicker direct prediction, which needn't agree with it. This cell was quenched with the gradient, and the glasses in the method's own check against measurements with the direct forces. The optical permittivity is from r²SCAN in VASP.", "check_against_measurements": {"summary": "This method failed its check, against 20 barriers for holes by photoemission on MoS₂ and WS₂ of one or more layers. A change of insulator was 1.31 eV off (root mean square), where 0.5 was allowed and predicting no change gives 1.28. The values were 1.0 eV off, and the worst, one each of TiO₂ and ZnO, 2.5 eV. Three changes of channel on silica were 0.95 eV off, against 0.57. Six conduction edges by internal photoemission were from 0.4 eV too low to 1.4 eV too high. These figures are from before hydrogen was tethered to the anions in the melt. The channel's gap, which the barrier for electrons subtracts, is unchecked, as are the density, the permittivity and the bonds.", "properties": {}}, "caveats": ["By our own rule, a cell is partly crystallised if its cations' strongest Bragg peak is over half a perfect crystal's. Glassy ones have 0.15 to 0.4 of it, and some lie between.", "The hybrid's gaps of these glasses can miss those of real films by about 2 eV either way. Silica's is 9.9 eV against a measured 8.9 (Afanas'ev and Stesmans, 2000)."], "quench_ps": 14.4, "partly_crystallised": false, "density_g_cm3": 3.221, "optical_permittivity_zz": 2.826, "gap_ev": {"r2scan": 4.702, "hse06": 5.761, "dielectric_dependent_pbe0": 7.566, "dielectric_dependent_pbe0_with_vibrations": 7.161}, "cations": {"Al": {"anions_around": 4.674, "median_bond_angstrom": 1.819}, "Mg": {"anions_around": 4.8, "median_bond_angstrom": 2.032}}, "largest_force_left_ev_angstrom": 0.027, "structure_from_learned_potential": {"lattice_angstrom": [[10.963, 0.0, 0.0], [0.0, 10.963, 0.0], [0.0, 0.0, 10.963]], "sites_fractional": [["O", 0.3674, 0.4607, 0.0358], ["O", 0.7077, 0.8018, 0.4206], ["O", 0.0179, 0.4092, 0.4275], ["O", 0.5341, 0.2941, 0.9657], ["Al", 0.6472, 0.5558, 0.6873], ["O", 0.1976, 0.2281, 0.0245], ["Al", 0.3811, 0.6612, 0.7204], ["O", 0.897, 0.3279, 0.677], ["Al", 0.4398, 0.5468, 0.9198], ["O", 0.5411, 0.6434, 0.7701], ["O", 0.9797, 0.7665, 0.0213], ["O", 0.1739, 0.8143, 0.8373], ["Al", 0.5651, 0.0727, 0.4339], ["O", 0.7425, 0.1823, 0.834], ["Al", 0.1876, 0.3884, 0.4461], ["O", 0.5283, 0.1262, 0.8136], ["Al", 0.9476, 0.063, 0.01], ["Al", 0.2497, 0.5292, 0.1223], ["Al", 0.4934, 0.3005, 0.808], ["Al", 0.4505, 0.5352, 0.4575], ["Al", 0.2621, 0.3777, 0.7397], ["Mg", 0.1839, 0.1232, 0.5385], ["Al", 0.9348, 0.0167, 0.5486], ["Al", 0.971, 0.5743, 0.4346], ["O", 0.3397, 0.6377, 0.1959], ["Al", 0.2899, 0.7862, 0.1951], ["Al", 0.9941, 0.0978, 0.3007], ["O", 0.8666, 0.7991, 0.2329], ["Al", 0.8042, 0.9099, 0.3404], ["O", 0.8528, 0.3666, 0.2152], ["O", 0.3783, 0.8744, 0.3002], ["Al", 0.8407, 0.3166, 0.0626], ["O", 0.1544, 0.6048, 0.0153], ["O", 0.9491, 0.2197, 0.983], ["Mg", 0.5258, 0.6125, 0.1778], ["O", 0.0551, 0.2333, 0.238], ["Al", 0.1643, 0.6529, 0.8525], ["Al", 0.6042, 0.7876, 0.827], ["O", 0.3276, 0.8663, 0.0617], ["O", 0.7275, 0.6998, 0.6179], ["O", 0.3363, 0.6655, 0.8834], ["O", 0.9716, 0.159, 0.4726], ["Al", 0.8566, 0.6357, 0.2254], ["Al", 0.4811, 0.3633, 0.1023], ["O", 0.2571, 0.0768, 0.1707], ["O", 0.9551, 0.9108, 0.4244], ["O", 0.7574, 0.3343, 0.4675], ["O", 0.2491, 0.8213, 0.5073], ["O", 0.8318, 0.5939, 0.0731], ["O", 0.2154, 0.6055, 0.6941], ["O", 0.2521, 0.2559, 0.3849], ["Al", 0.2175, 0.0652, 0.0108], ["Al", 0.906, 0.3053, 0.5142], ["O", 0.5767, 0.5687, 0.9957], ["O", 0.1763, 0.3549, 0.6045], ["O", 0.6419, 0.902, 0.7275], ["O", 0.4026, 0.6475, 0.5644], ["O", 0.0101, 0.007, 0.1532], ["O", 0.3133, 0.0154, 0.8898], ["Al", 0.2989, 0.0159, 0.3103], ["O", 0.4766, 0.3674, 0.4548], ["Al", 0.6862, 0.6424, 0.4569], ["Al", 0.3781, 0.0899, 0.7664], ["Al", 0.861, 0.8269, 0.9248], ["O", 0.0559, 0.008, 0.6527], ["Al", 0.6147, 0.3279, 0.544], ["Mg", 0.0294, 0.4531, 0.7032], ["O", 0.5012, 0.8462, 0.9267], ["Al", 0.9914, 0.5899, 0.0109], ["O", 0.6124, 0.5159, 0.5371], ["O", 0.0003, 0.5996, 0.8395], ["O", 0.5928, 0.1659, 0.5632], ["O", 0.2783, 0.521, 0.4373], ["O", 0.7743, 0.4, 0.942], ["O", 0.54, 0.6514, 0.3688], ["O", 0.5236, 0.9051, 0.5069], ["Mg", 0.6996, 0.3539, 0.2964], ["O", 0.4107, 0.0951, 0.3914], ["Al", 0.0126, 0.4022, 0.2282], ["Al", 0.4247, 0.253, 0.3495], ["Al", 0.6814, 0.8603, 0.579], ["Al", 0.0047, 0.8462, 0.1582], ["O", 0.8098, 0.587, 0.3737], ["O", 0.9283, 0.8207, 0.7732], ["O", 0.5733, 0.0419, 0.0783], ["Al", 0.2323, 0.6545, 0.5289], ["Al", 0.0801, 0.3143, 0.9634], ["O", 0.7783, 0.9929, 0.5653], ["Al", 0.7303, 0.5627, 0.9487], ["O", 0.155, 0.0142, 0.3879], ["O", 0.0021, 0.4264, 0.0508], ["Al", 0.5009, 0.897, 0.0753], ["O", 0.3246, 0.041, 0.6246], ["O", 0.7759, 0.5411, 0.7801], ["O", 0.9994, 0.5702, 0.2553], ["Al", 0.2196, 0.2481, 0.1957], ["Al", 0.5422, 0.8277, 0.337], ["O", 0.3857, 0.2769, 0.1963], ["Al", 0.1123, 0.8467, 0.4118], ["O", 0.4043, 0.4539, 0.7876], ["O", 0.3861, 0.8258, 0.7255], ["Al", 0.0645, 0.9204, 0.7884], ["O", 0.5974, 0.2003, 0.3156], ["O", 0.181, 0.4149, 0.2112], ["Mg", 0.6709, 0.0791, 0.7055], ["O", 0.0865, 0.6868, 0.4552], ["Al", 0.3352, 0.846, 0.8893], ["O", 0.7367, 0.7308, 0.901], ["O", 0.1358, 0.3892, 0.8357], ["O", 0.6223, 0.3678, 0.7142], ["Al", 0.3734, 0.8942, 0.5819], ["O", 0.0779, 0.0176, 0.9233], ["O", 0.6307, 0.974, 0.3147], ["Al", 0.6751, 0.0982, 0.2071], ["Al", 0.884, 0.6608, 0.721], ["O", 0.346, 0.2449, 0.7585], ["O", 0.5631, 0.79, 0.1767], ["O", 0.7289, 0.1991, 0.0891], ["Al", 0.6311, 0.1535, 0.9587], ["O", 0.9431, 0.5745, 0.5981], ["O", 0.8288, 0.0635, 0.2829], ["O", 0.1375, 0.8134, 0.2456], ["O", 0.8269, 0.971, 0.9727], ["O", 0.5741, 0.4411, 0.2062], ["Al", 0.7775, 0.3335, 0.7911]]}, "structure_after_r2scan": {"lattice_angstrom": [[10.891, -0.03, -0.114], [-0.03, 11.031, -0.017], [-0.114, -0.017, 10.928]], "sites_fractional": [["O", 0.3666, 0.4613, 0.0371], ["O", 0.7082, 0.8021, 0.4212], ["O", 0.0174, 0.4086, 0.4276], ["O", 0.5324, 0.2914, 0.9681], ["Al", 0.6461, 0.5579, 0.6866], ["O", 0.1973, 0.2297, 0.0235], ["Al", 0.3796, 0.6637, 0.7201], ["O", 0.8978, 0.3287, 0.6787], ["Al", 0.4389, 0.545, 0.9206], ["O", 0.5403, 0.6432, 0.7698], ["O", 0.9792, 0.7677, 0.0197], ["O", 0.1742, 0.8148, 0.8395], ["Al", 0.5673, 0.0735, 0.4336], ["O", 0.7423, 0.1847, 0.8359], ["Al", 0.1881, 0.3876, 0.4463], ["O", 0.5286, 0.1244, 0.8147], ["Al", 0.945, 0.0647, 0.0068], ["Al", 0.2496, 0.5284, 0.124], ["Al", 0.4938, 0.2987, 0.8086], ["Al", 0.4497, 0.5352, 0.4573], ["Al", 0.2616, 0.3734, 0.7423], ["Mg", 0.1845, 0.1234, 0.5353], ["Al", 0.936, 0.0172, 0.5488], ["Al", 0.9705, 0.573, 0.4335], ["O", 0.3396, 0.6373, 0.199], ["Al", 0.2889, 0.7843, 0.1947], ["Al", 0.9965, 0.0984, 0.2984], ["O", 0.8665, 0.7996, 0.2317], ["Al", 0.8043, 0.9086, 0.3399], ["O", 0.8524, 0.368, 0.2141], ["O", 0.3784, 0.8743, 0.2999], ["Al", 0.8404, 0.3167, 0.0616], ["O", 0.1557, 0.6066, 0.0162], ["O", 0.9484, 0.2208, 0.982], ["Mg", 0.5265, 0.6126, 0.1789], ["O", 0.0539, 0.2343, 0.2368], ["Al", 0.1651, 0.6543, 0.8524], ["Al", 0.6029, 0.7879, 0.8267], ["O", 0.3302, 0.8621, 0.0621], ["O", 0.728, 0.7006, 0.6182], ["O", 0.3374, 0.6646, 0.8832], ["O", 0.9748, 0.1595, 0.4749], ["Al", 0.858, 0.637, 0.2239], ["Al", 0.4794, 0.3621, 0.1034], ["O", 0.2552, 0.0766, 0.1694], ["O", 0.9546, 0.9083, 0.4282], ["O", 0.7581, 0.334, 0.4684], ["O", 0.2496, 0.8215, 0.5055], ["O", 0.8345, 0.5941, 0.0712], ["O", 0.2137, 0.6107, 0.6924], ["O", 0.2516, 0.2552, 0.3861], ["Al", 0.2168, 0.0687, 0.0087], ["Al", 0.9081, 0.3046, 0.5157], ["O", 0.5772, 0.5686, 0.9971], ["O", 0.1762, 0.3566, 0.6049], ["O", 0.6433, 0.9011, 0.7283], ["O", 0.4029, 0.6471, 0.5648], ["O", 0.007, 0.0079, 0.1512], ["O", 0.3132, 0.0153, 0.8911], ["Al", 0.2979, 0.014, 0.3086], ["O", 0.4754, 0.3671, 0.4559], ["Al", 0.6871, 0.6427, 0.4565], ["Al", 0.3773, 0.0879, 0.767], ["Al", 0.8602, 0.8275, 0.9212], ["O", 0.0585, 0.0074, 0.6539], ["Al", 0.6157, 0.3276, 0.5446], ["Mg", 0.03, 0.4567, 0.703], ["O", 0.5032, 0.8465, 0.9281], ["Al", 0.9924, 0.5907, 0.0097], ["O", 0.6142, 0.516, 0.536], ["O", 0.0012, 0.6008, 0.8382], ["O", 0.5948, 0.1663, 0.5637], ["O", 0.2768, 0.5207, 0.4369], ["O", 0.7713, 0.4005, 0.942], ["O", 0.5386, 0.6522, 0.3703], ["O", 0.5242, 0.9036, 0.5071], ["Mg", 0.7006, 0.3547, 0.2965], ["O", 0.4109, 0.0945, 0.3907], ["Al", 0.0128, 0.4031, 0.2279], ["Al", 0.4237, 0.2518, 0.3509], ["Al", 0.6834, 0.8609, 0.5801], ["Al", 0.003, 0.8486, 0.1559], ["O", 0.8089, 0.5889, 0.3708], ["O", 0.9277, 0.8198, 0.7707], ["O", 0.5748, 0.0403, 0.0792], ["Al", 0.2321, 0.6551, 0.5266], ["Al", 0.0789, 0.3162, 0.9629], ["O", 0.7792, 0.994, 0.5672], ["Al", 0.7298, 0.5625, 0.9476], ["O", 0.1525, 0.0145, 0.3841], ["O", 0.0019, 0.4275, 0.0496], ["Al", 0.5025, 0.8956, 0.0775], ["O", 0.326, 0.04, 0.6229], ["O", 0.7761, 0.5411, 0.7795], ["O", 0.0001, 0.5694, 0.2563], ["Al", 0.2182, 0.2481, 0.1959], ["Al", 0.5422, 0.8279, 0.3389], ["O", 0.3846, 0.2767, 0.1972], ["Al", 0.1108, 0.8457, 0.4113], ["O", 0.404, 0.4501, 0.7898], ["O", 0.3861, 0.8266, 0.7262], ["Al", 0.0648, 0.9199, 0.7886], ["O", 0.598, 0.2002, 0.3152], ["O", 0.1817, 0.4146, 0.2122], ["Mg", 0.6722, 0.078, 0.7075], ["O", 0.0849, 0.6871, 0.4542], ["Al", 0.3359, 0.8465, 0.8905], ["O", 0.7365, 0.7294, 0.8999], ["O", 0.1358, 0.39, 0.8362], ["O", 0.6206, 0.3671, 0.714], ["Al", 0.3749, 0.8944, 0.5817], ["O", 0.0762, 0.0188, 0.9225], ["O", 0.6311, 0.9747, 0.3166], ["Al", 0.6764, 0.0983, 0.2087], ["Al", 0.8833, 0.6607, 0.7189], ["O", 0.3443, 0.2414, 0.76], ["O", 0.5652, 0.7894, 0.1792], ["O", 0.7309, 0.1978, 0.0904], ["Al", 0.6311, 0.1519, 0.9596], ["O", 0.9415, 0.5744, 0.5963], ["O", 0.8305, 0.0621, 0.285], ["O", 0.1366, 0.8138, 0.2447], ["O", 0.8248, 0.9711, 0.9661], ["O", 0.5727, 0.4418, 0.2085], ["Al", 0.7776, 0.3341, 0.7913]]}, "run_times": ["r²SCAN and HSE06 on the channel in our DFT code, 2 runs (3 to 12 atoms): 10 to 58 s each on 16 vCPUs (AMD EPYC).", "melt and quench of the film with PET-MAD, 16 runs (159 atoms): 2,422 to 4,992 s each on 4 vCPUs (AMD EPYC).", "relaxation of the sheet on the film with PET-MAD and D3, 16 runs (195 atoms): 284 to 959 s each on 4 vCPUs (AMD EPYC, Intel Xeon).", "r²SCAN+rVV10 relaxation of the stack in our DFT code, 16 runs (195 atoms): 62 to 202 s each on 16 vCPUs (AMD EPYC, Intel Xeon).", "melt, quench and vibrations of the glass with PET-MAD, on its energy's gradient, 6 runs (125 atoms): 2,507 to 2,859 s each on 4 vCPUs (Intel Xeon).", "r²SCAN relaxation of the glass in our DFT code, 6 runs (125 atoms): 58 to 301 s each on 16 vCPUs (AMD EPYC, Intel Xeon).", "levels of the glass in our DFT code, once with HSE06 and twice with dielectric-dependent PBE0, 6 runs (125 atoms): 125 to 426 s each on 16 vCPUs (AMD EPYC, Intel Xeon)."]}